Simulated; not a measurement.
{"material": "amorphous La₂Si₂O₇ on 4H-SiC", "family": "amorphous insulators on GaN and silicon carbide", "design": {"channel": "4H-SiC", "host": "La", "guest": "Si", "share": 0.5, "nitrogen": 0}, "what": "one periodic stack of amorphous La₂Si₂O₇ and 4H-SiC(0001), with two interfaces", "formula": "La18C120H24O75Si138", "method": "Quenched from the melt with the learned potential PET-MAD, and partly relaxed in r²SCAN with the channel's inner planes held. The barriers use this stack's line-up, HSE06 edges for the channel, and dielectric-dependent PBE0 edges for the vibrating glass. The channel is two mirrored halves, whose backs are capped with hydrogen and face each other across a gap.", "check_against_measurements": {"summary": "Barriers for holes were compared with 18 photoemission values from three groups, mostly of simple oxides on GaN. A change of insulator within one group's values was 0.63 eV off, against 1.03 eV for predicting no change, but among the metal oxides alone it was hardly better than predicting no change. Barriers for electrons failed the same check (1.6 eV off, no better than no change), and oxynitrides, the interface's own dipole and the other properties are unchecked.", "properties": {"barrier for holes": {"bar": "missed, with an error in a change of 0.63 eV, where 0.5 was allowed and predicting no change gives 1.03", "least_change_taken_as_resolved": "0.65 eV"}}, "failed": {"barrier for electrons": "an error in a change of 1.63 eV, against a bar of 0.50 and 1.60 for predicting no change"}}, "known_limit": "Against 12 measured cases on GaN and SiC, ten of this method's conduction edges were within about 0.8 eV, as often high as low. MgO's was about 3 eV too low, and that of an oxide of Al and Ti 1.5 eV too high. So a change in the barrier for electrons between insulators was no better than predicting none.", "caveats": ["By our own rule, a cell is partly crystallised if its cations' strongest Bragg peak is over half a perfect crystal's. Glassy ones have 0.15 to 0.4 of it, and some lie between.", "The hybrid's gaps of these glasses can miss those of real films by about 2 eV either way. Silica's is 9.9 eV against a measured 8.9 (Afanas'ev and Stesmans, 2000), and MgO's barriers on GaN are 2.3 eV for holes and 0.1 for electrons, against a measured 1.2 and 2.8 (Supardan and colleagues, 2019)."], "against_photoemission": "This very pair wasn't compared. In the check's SiO₂ on 4H-SiC, the insulator's conduction edge over the channel's valence edge is 0.13 eV above one group's measured value, and the barrier for holes is 0.88 eV above one group's measured value. This design may miss by another amount.", "quench_ps": 13.8, "partly_crystallised": false, "strongest_bragg_peak_of_the_cations": 0.213, "barriers_ev": {"electrons": 1.977, "holes": 1.635}, "r2scan_gap_at_one_k_point_ev": 2.873, "largest_force_left_ev_angstrom": 0.043, "structure_from_learned_potential": {"lattice_angstrom": [[9.228, 5.328, 0.0], [-9.228, 5.328, 0.0], [0.0, 0.0, 45.623]], "sites_fractional": [["Si", 0.9994, 0.5006, 0.5988], ["Si", 0.1687, 0.8351, 0.6005], ["Si", 0.9949, 0.9981, 0.5991], ["Si", 0.166, 0.3336, 0.6021], ["Si", 0.3316, 0.6641, 0.6037], ["Si", 0.3269, 0.1613, 0.6006], ["Si", 0.5004, 0.4989, 0.6023], ["Si", 0.6655, 0.8316, 0.5997], ["Si", 0.5035, 0.0015, 0.5998], ["Si", 0.67, 0.3331, 0.6004], ["Si", 0.8328, 0.6679, 0.5997], ["Si", 0.8362, 0.1707, 0.5996], ["C", 0.1681, 0.6679, 0.588], ["C", 0.3347, 1.0, 0.5868], ["C", 0.1637, 0.1651, 0.5871], ["C", 0.3338, 0.5004, 0.5884], ["C", 0.4977, 0.8306, 0.588], ["C", 0.4985, 0.3293, 0.5886], ["C", 0.6656, 0.6653, 0.5865], ["C", 0.8307, 0.0012, 0.5863], ["C", 0.6687, 0.168, 0.5862], ["C", 0.8319, 0.5014, 0.5864], ["C", 0.0011, 0.8337, 0.5866], ["C", 0.0019, 0.335, 0.586], ["Si", 0.1675, 0.6669, 0.5458], ["Si", 0.3335, 0.0002, 0.5453], ["Si", 0.1661, 0.1666, 0.5455], ["Si", 0.3334, 0.5005, 0.5464], ["Si", 0.499, 0.832, 0.5458], ["Si", 0.4996, 0.3325, 0.546], ["Si", 0.666, 0.666, 0.5453], ["Si", 0.8328, 0.0005, 0.545], ["Si", 0.667, 0.1671, 0.545], ["Si", 0.8326, 0.5002, 0.5451], ["Si", 0.0003, 0.8333, 0.5451], ["Si", 0.0007, 0.3336, 0.5451], ["C", 0.1667, 0.5, 0.5318], ["C", 0.3333, 0.8333, 0.5318], ["C", 0.1667, 1.0, 0.5318], ["C", 0.3333, 0.3333, 0.5318], ["C", 0.5, 0.6667, 0.5318], ["C", 0.5, 0.1667, 0.5318], ["C", 0.6667, 0.5, 0.5318], ["C", 0.8333, 0.8333, 0.5318], ["C", 0.6667, 1.0, 0.5318], ["C", 0.8333, 0.3333, 0.5318], ["C", 0.0, 0.6667, 0.5318], ["C", 0.0, 0.1667, 0.5318], ["Si", 0.1667, 0.5, 0.4903], ["Si", 0.3333, 0.8333, 0.4903], ["Si", 0.1667, 1.0, 0.4903], ["Si", 0.3333, 0.3333, 0.4903], ["Si", 0.5, 0.6667, 0.4903], ["Si", 0.5, 0.1667, 0.4903], ["Si", 0.6667, 0.5, 0.4903], ["Si", 0.8333, 0.8333, 0.4903], ["Si", 0.6667, 1.0, 0.4903], ["Si", 0.8333, 0.3333, 0.4903], ["Si", 0.0, 0.6667, 0.4903], ["Si", 0.0, 0.1667, 0.4903], ["C", 0.1667, 0.6667, 0.4765], ["C", 0.3333, 0.0, 0.4765], ["C", 0.1667, 0.1667, 0.4765], ["C", 0.3333, 0.5, 0.4765], ["C", 0.5, 0.8333, 0.4765], ["C", 0.5, 0.3333, 0.4765], ["C", 0.6667, 0.6667, 0.4765], ["C", 0.8333, 0.0, 0.4765], ["C", 0.6667, 0.1667, 0.4765], ["C", 0.8333, 0.5, 0.4765], ["C", 0.0, 0.8333, 0.4765], ["C", 0.0, 0.3333, 0.4765], ["Si", 0.1667, 0.6667, 0.4351], ["Si", 0.3333, 0.0, 0.4351], ["Si", 0.1667, 0.1667, 0.4351], ["Si", 0.3333, 0.5, 0.4351], ["Si", 0.5, 0.8333, 0.4351], ["Si", 0.5, 0.3333, 0.4351], ["Si", 0.6667, 0.6667, 0.4351], ["Si", 0.8333, 0.0, 0.4351], ["Si", 0.6667, 0.1667, 0.4351], ["Si", 0.8333, 0.5, 0.4351], ["Si", 0.0, 0.8333, 0.4351], ["Si", 0.0, 0.3333, 0.4351], ["C", 1.0, 0.5, 0.4214], ["C", 0.1667, 0.8333, 0.4214], ["C", 0.0, 0.0, 0.4214], ["C", 0.1667, 0.3333, 0.4214], ["C", 0.3333, 0.6667, 0.4214], ["C", 0.3333, 0.1667, 0.4214], ["C", 0.5, 0.5, 0.4214], ["C", 0.6667, 0.8333, 0.4214], ["C", 0.5, 1.0, 0.4214], ["C", 0.6667, 0.3333, 0.4214], ["C", 0.8333, 0.6667, 0.4214], ["C", 0.8333, 0.1667, 0.4214], ["Si", 1.0, 0.5, 0.3799], ["Si", 0.1667, 0.8333, 0.3799], ["Si", 0.0, 0.0, 0.3799], ["Si", 0.1667, 0.3333, 0.3799], ["Si", 0.3333, 0.6667, 0.3799], ["Si", 0.3333, 0.1667, 0.3799], ["Si", 0.5, 0.5, 0.3799], ["Si", 0.6667, 0.8333, 0.3799], ["Si", 0.5, 1.0, 0.3799], ["Si", 0.6667, 0.3333, 0.3799], ["Si", 0.8333, 0.6667, 0.3799], ["Si", 0.8333, 0.1667, 0.3799], ["C", 0.1667, 0.6667, 0.3661], ["C", 0.3333, 0.0, 0.3661], ["C", 0.1667, 0.1667, 0.3661], ["C", 0.3333, 0.5, 0.3661], ["C", 0.5, 0.8333, 0.3661], ["C", 0.5, 0.3333, 0.3661], ["C", 0.6667, 0.6667, 0.3661], ["C", 0.8333, 0.0, 0.3661], ["C", 0.6667, 0.1667, 0.3661], ["C", 0.8333, 0.5, 0.3661], ["C", 0.0, 0.8333, 0.3661], ["C", 0.0, 0.3333, 0.3661], ["H", 0.1667, 0.6667, 0.3426], ["H", 0.3333, 0.0, 0.3426], ["H", 0.1667, 0.1667, 0.3426], ["H", 0.3333, 0.5, 0.3426], ["H", 0.5, 0.8333, 0.3426], ["H", 0.5, 0.3333, 0.3426], ["H", 0.6667, 0.6667, 0.3426], ["H", 0.8333, 0.0, 0.3426], ["H", 0.6667, 0.1667, 0.3426], ["H", 0.8333, 0.5, 0.3426], ["H", 0.0, 0.8333, 0.3426], ["H", 0.0, 0.3333, 0.3426], ["Si", 0.9963, 0.501, 0.9998], ["Si", 0.1682, 0.8365, 0.9997], ["Si", 0.9983, 0.9995, 0.0002], ["Si", 0.1673, 0.3341, 0.0025], ["Si", 0.3282, 0.6631, 0.0013], ["Si", 0.3313, 0.1666, 0.0014], ["Si", 0.498, 0.5017, 0.0008], ["Si", 0.6618, 0.8332, 0.9997], ["Si", 0.499, 0.9982, 0.9994], ["Si", 0.6664, 0.3353, 0.0013], ["Si", 0.8346, 0.6722, 0.9967], ["Si", 0.8339, 0.1718, 0.0011], ["C", 0.1633, 0.6656, 0.0133], ["C", 0.336, 0.0014, 0.0139], ["C", 0.1644, 0.1666, 0.0145], ["C", 0.3329, 0.5003, 0.0154], ["C", 0.4959, 0.832, 0.0134], ["C", 0.5005, 0.3361, 0.0136], ["C", 0.6666, 0.6689, 0.0124], ["C", 0.8294, 0.0009, 0.013], ["C", 0.6644, 0.1662, 0.0136], ["C", 0.8321, 0.5035, 0.0132], ["C", 0.9995, 0.8338, 0.0134], ["C", 0.0005, 0.3362, 0.0141], ["Si", 0.1655, 0.6662, 0.0551], ["Si", 0.3339, 1.0, 0.0553], ["Si", 0.1661, 0.1662, 0.0557], ["Si", 0.3334, 0.5001, 0.0562], ["Si", 0.4993, 0.8333, 0.0553], ["Si", 0.5004, 0.3342, 0.0554], ["Si", 0.6673, 0.6673, 0.0547], ["Si", 0.8324, 0.9999, 0.0551], ["Si", 0.6658, 0.1662, 0.0554], ["Si", 0.8335, 0.5015, 0.0549], ["Si", 0.9997, 0.833, 0.0548], ["Si", 0.0001, 0.3341, 0.0557], ["C", 0.1667, 0.5, 0.0689], ["C", 0.3333, 0.8333, 0.0689], ["C", 0.1667, 1.0, 0.0689], ["C", 0.3333, 0.3333, 0.0689], ["C", 0.5, 0.6667, 0.0689], ["C", 0.5, 0.1667, 0.0689], ["C", 0.6667, 0.5, 0.0689], ["C", 0.8333, 0.8333, 0.0689], ["C", 0.6667, 1.0, 0.0689], ["C", 0.8333, 0.3333, 0.0689], ["C", 0.0, 0.6667, 0.0689], ["C", 0.0, 0.1667, 0.0689], ["Si", 0.1667, 0.5, 0.1104], ["Si", 0.3333, 0.8333, 0.1104], ["Si", 0.1667, 1.0, 0.1104], ["Si", 0.3333, 0.3333, 0.1104], ["Si", 0.5, 0.6667, 0.1104], ["Si", 0.5, 0.1667, 0.1104], ["Si", 0.6667, 0.5, 0.1104], ["Si", 0.8333, 0.8333, 0.1104], ["Si", 0.6667, 1.0, 0.1104], ["Si", 0.8333, 0.3333, 0.1104], ["Si", 0.0, 0.6667, 0.1104], ["Si", 0.0, 0.1667, 0.1104], ["C", 0.1667, 0.6667, 0.1242], ["C", 0.3333, 0.0, 0.1242], ["C", 0.1667, 0.1667, 0.1242], ["C", 0.3333, 0.5, 0.1242], ["C", 0.5, 0.8333, 0.1242], ["C", 0.5, 0.3333, 0.1242], ["C", 0.6667, 0.6667, 0.1242], ["C", 0.8333, 0.0, 0.1242], ["C", 0.6667, 0.1667, 0.1242], ["C", 0.8333, 0.5, 0.1242], ["C", 0.0, 0.8333, 0.1242], ["C", 0.0, 0.3333, 0.1242], ["Si", 0.1667, 0.6667, 0.1656], ["Si", 0.3333, 0.0, 0.1656], ["Si", 0.1667, 0.1667, 0.1656], ["Si", 0.3333, 0.5, 0.1656], ["Si", 0.5, 0.8333, 0.1656], ["Si", 0.5, 0.3333, 0.1656], ["Si", 0.6667, 0.6667, 0.1656], ["Si", 0.8333, 0.0, 0.1656], ["Si", 0.6667, 0.1667, 0.1656], ["Si", 0.8333, 0.5, 0.1656], ["Si", 0.0, 0.8333, 0.1656], ["Si", 0.0, 0.3333, 0.1656], ["C", 1.0, 0.5, 0.1792], ["C", 0.1667, 0.8333, 0.1792], ["C", 0.0, 0.0, 0.1792], ["C", 0.1667, 0.3333, 0.1792], ["C", 0.3333, 0.6667, 0.1792], ["C", 0.3333, 0.1667, 0.1792], ["C", 0.5, 0.5, 0.1792], ["C", 0.6667, 0.8333, 0.1792], ["C", 0.5, 1.0, 0.1792], ["C", 0.6667, 0.3333, 0.1792], ["C", 0.8333, 0.6667, 0.1792], ["C", 0.8333, 0.1667, 0.1792], ["Si", 1.0, 0.5, 0.2208], ["Si", 0.1667, 0.8333, 0.2208], ["Si", 0.0, 0.0, 0.2208], ["Si", 0.1667, 0.3333, 0.2208], ["Si", 0.3333, 0.6667, 0.2208], ["Si", 0.3333, 0.1667, 0.2208], ["Si", 0.5, 0.5, 0.2208], ["Si", 0.6667, 0.8333, 0.2208], ["Si", 0.5, 1.0, 0.2208], ["Si", 0.6667, 0.3333, 0.2208], ["Si", 0.8333, 0.6667, 0.2208], ["Si", 0.8333, 0.1667, 0.2208], ["C", 0.1667, 0.6667, 0.2346], ["C", 0.3333, 0.0, 0.2346], ["C", 0.1667, 0.1667, 0.2346], ["C", 0.3333, 0.5, 0.2346], ["C", 0.5, 0.8333, 0.2346], ["C", 0.5, 0.3333, 0.2346], ["C", 0.6667, 0.6667, 0.2346], ["C", 0.8333, 0.0, 0.2346], ["C", 0.6667, 0.1667, 0.2346], ["C", 0.8333, 0.5, 0.2346], ["C", 0.0, 0.8333, 0.2346], ["C", 0.0, 0.3333, 0.2346], ["H", 0.1667, 0.6667, 0.258], ["H", 0.3333, 0.0, 0.258], ["H", 0.1667, 0.1667, 0.258], ["H", 0.3333, 0.5, 0.258], ["H", 0.5, 0.8333, 0.258], ["H", 0.5, 0.3333, 0.258], ["H", 0.6667, 0.6667, 0.258], ["H", 0.8333, 0.0, 0.258], ["H", 0.6667, 0.1667, 0.258], ["H", 0.8333, 0.5, 0.258], ["H", 0.0, 0.8333, 0.258], ["H", 0.0, 0.3333, 0.258], ["Si", 0.6903, 0.0129, 0.7953], ["La", 0.4458, 0.1659, 0.7976], ["O", 0.8373, 0.6897, 0.6361], ["O", 0.2513, 0.2158, 0.9125], ["O", 0.4284, 0.8893, 0.8671], ["O", 0.6445, 0.1378, 0.6862], ["O", 0.3192, 0.4856, 0.9168], ["O", 0.3246, 0.6631, 0.6396], ["O", 0.9912, 0.003, 0.9653], ["O", 0.4003, 0.7234, 0.7469], ["O", 0.1756, 0.7074, 0.7928], ["La", 0.1079, 0.0551, 0.8634], ["O", 0.4082, 0.5462, 0.8077], ["Si", 0.5563, 0.5436, 0.814], ["O", 0.8026, 0.319, 0.9149], ["O", 0.8528, 0.3747, 0.8409], ["La", 0.4583, 0.1866, 0.9285], ["O", 0.7379, 0.8947, 0.8685], ["O", 0.9407, 0.972, 0.7782], ["O", 0.1128, 0.9677, 0.6811], ["O", 0.4738, 0.5015, 0.9644], ["O", 0.9306, 0.4965, 0.7372], ["Si", 0.3525, 0.3726, 0.8972], ["O", 0.012, 0.3917, 0.7945], ["O", 0.3817, 0.5884, 0.6938], ["O", 0.692, 0.6216, 0.7914], ["O", 0.683, 0.83, 0.6356], ["La", 0.8077, 0.8916, 0.7329], ["O", 0.7058, 0.4697, 0.6995], ["O", 0.4728, 0.7915, 0.9162], ["La", 0.3859, 0.7563, 0.8146], ["O", 0.5139, 0.9916, 0.9616], ["O", 0.5345, 0.0004, 0.8033], ["O", 0.3087, 0.0283, 0.8403], ["O", 0.9725, 0.9345, 0.9063], ["O", 0.1575, 0.3232, 0.637], ["O", 0.9016, 0.3766, 0.6829], ["O", 0.1965, 0.6878, 0.9005], ["Si", 0.827, 0.3383, 0.9492], ["Si", 0.3312, 0.6884, 0.6755], ["La", 0.6991, 0.4465, 0.8664], ["O", 0.1792, 0.8504, 0.6367], ["O", 0.5449, 0.1683, 0.8747], ["Si", 0.8505, 0.3403, 0.6502], ["O", 0.5162, 0.011, 0.6351], ["La", 0.9935, 0.7798, 0.789], ["O", 0.8074, 0.1477, 0.8155], ["O", 0.8266, 0.8233, 0.6839], ["O", 0.4725, 0.8493, 0.6814], ["O", 0.7172, 0.0293, 0.7611], ["La", 0.7903, 0.2372, 0.7256], ["Si", 0.3096, 0.3013, 0.7389], ["O", 0.971, 0.4822, 0.963], ["Si", 0.2346, 0.9897, 0.6588], ["La", 0.0106, 0.1503, 0.9295], ["O", 0.8341, 0.6324, 0.8951], ["La", 0.9572, 0.6476, 0.6926], ["O", 0.3019, 0.1385, 0.6371], ["O", 0.3068, 0.3443, 0.8637], ["O", 0.2973, 0.2685, 0.7043], ["O", 0.1837, 0.8398, 0.965], ["Si", 0.7503, 0.8189, 0.8391], ["O", 0.1267, 0.1852, 0.8157], ["O", 0.6977, 0.335, 0.6371], ["La", 0.0603, 0.7646, 0.9234], ["O", 0.6753, 0.8674, 0.8122], ["Si", 0.1018, 0.1015, 0.7847], ["O", 0.9642, 0.9763, 0.6351], ["Si", 0.3898, 0.0202, 0.8691], ["O", 0.6377, 0.6431, 0.8445], ["O", 0.3293, 0.4624, 0.7434], ["O", 0.3334, 0.1701, 0.9665], ["O", 0.2846, 0.9905, 0.8969], ["O", 0.6416, 0.8316, 0.9631], ["La", 0.5095, 0.3483, 0.6731], ["O", 0.6028, 0.6507, 0.7303], ["O", 0.1583, 0.2087, 0.7565], ["O", 0.1871, 0.6714, 0.6908], ["O", 0.834, 0.6795, 0.9612], ["O", 0.5346, 0.3859, 0.8229], ["Si", 0.8491, 0.3189, 0.8072], ["O", 0.6796, 0.3284, 0.9645], ["La", 0.0706, 0.17, 0.6763], ["Si", 0.3274, 0.4985, 0.9521], ["O", 0.916, 0.1304, 0.7129], ["O", 0.1969, 0.0186, 0.7854], ["O", 0.4445, 0.293, 0.7535], ["O", 0.9113, 0.7397, 0.7411], ["O", 0.8438, 0.1943, 0.6359], ["Si", 0.8217, 0.8262, 0.6497], ["O", 0.3236, 0.6387, 0.9651], ["O", 0.3776, 0.0347, 0.6784], ["O", 0.842, 0.2032, 0.9649], ["O", 0.5209, 0.4194, 0.9032], ["O", 0.1835, 0.3533, 0.9657], ["Si", 0.3526, 0.7366, 0.8882], ["O", 0.0025, 0.2087, 0.8753], ["O", 0.7211, 0.0151, 0.921], ["O", 0.9139, 0.8516, 0.8341], ["O", 0.5099, 0.4923, 0.6372], ["La", 0.1481, 0.5518, 0.7542], ["Si", 0.5119, 0.0073, 0.6706], ["La", 0.7007, 0.5003, 0.7492], ["O", 0.7271, 0.3137, 0.7854], ["La", 0.7585, 0.1267, 0.8729], ["O", 0.9791, 0.4891, 0.6343], ["Si", 0.4415, 0.6216, 0.728], ["La", 0.7358, 0.7506, 0.9151], ["O", 0.3418, 0.6283, 0.8623], ["Si", 0.5813, 0.912, 0.9405], ["La", 0.1521, 0.3951, 0.8397]]}, "structure_after_r2scan": {"lattice_angstrom": [[9.228, 5.328, 0.0], [-9.228, 5.328, 0.0], [0.0, 0.0, 45.623]], "sites_fractional": [["Si", 0.9999, 0.4999, 0.5989], ["Si", 0.1673, 0.8341, 0.6006], ["Si", 0.9945, 0.997, 0.5993], ["Si", 0.1665, 0.3341, 0.6016], ["Si", 0.3339, 0.6642, 0.6044], ["Si", 0.3269, 0.1606, 0.6008], ["Si", 0.5009, 0.4976, 0.6025], ["Si", 0.6662, 0.8308, 0.6], ["Si", 0.503, 0.0014, 0.6001], ["Si", 0.6707, 0.3326, 0.6001], ["Si", 0.8331, 0.667, 0.5994], ["Si", 0.8358, 0.169, 0.5993], ["C", 0.169, 0.6675, 0.5885], ["C", 0.334, 0.999, 0.5869], ["C", 0.1638, 0.1646, 0.5873], ["C", 0.3349, 0.5008, 0.5884], ["C", 0.4985, 0.8311, 0.5884], ["C", 0.4987, 0.3282, 0.5886], ["C", 0.6655, 0.6644, 0.5864], ["C", 0.8309, 0.0003, 0.5862], ["C", 0.6681, 0.1667, 0.5861], ["C", 0.8328, 0.5011, 0.5862], ["C", 0.0011, 0.8332, 0.5863], ["C", 0.0016, 0.3344, 0.5858], ["Si", 0.1677, 0.6668, 0.5461], ["Si", 0.3334, 0.9999, 0.5455], ["Si", 0.166, 0.1663, 0.5457], ["Si", 0.3338, 0.5008, 0.5465], ["Si", 0.4992, 0.832, 0.5462], ["Si", 0.4996, 0.3321, 0.5462], ["Si", 0.6659, 0.6658, 0.5455], ["Si", 0.8328, 0.0003, 0.5451], ["Si", 0.6669, 0.1667, 0.5451], ["Si", 0.8327, 0.5002, 0.5451], ["Si", 0.0004, 0.8334, 0.5452], ["Si", 0.0006, 0.3335, 0.5452], ["C", 0.1667, 0.5, 0.5318], ["C", 0.3333, 0.8333, 0.5318], ["C", 0.1667, 1.0, 0.5318], ["C", 0.3333, 0.3333, 0.5318], ["C", 0.5, 0.6667, 0.5318], ["C", 0.5, 0.1667, 0.5318], ["C", 0.6667, 0.5, 0.5318], ["C", 0.8333, 0.8333, 0.5318], ["C", 0.6667, 1.0, 0.5318], ["C", 0.8333, 0.3333, 0.5318], ["C", 0.0, 0.6667, 0.5318], ["C", 0.0, 0.1667, 0.5318], ["Si", 0.1667, 0.5, 0.4903], ["Si", 0.3333, 0.8333, 0.4903], ["Si", 0.1667, 1.0, 0.4903], ["Si", 0.3333, 0.3333, 0.4903], ["Si", 0.5, 0.6667, 0.4903], ["Si", 0.5, 0.1667, 0.4903], ["Si", 0.6667, 0.5, 0.4903], ["Si", 0.8333, 0.8333, 0.4903], ["Si", 0.6667, 1.0, 0.4903], ["Si", 0.8333, 0.3333, 0.4903], ["Si", 0.0, 0.6667, 0.4903], ["Si", 0.0, 0.1667, 0.4903], ["C", 0.1667, 0.6667, 0.4765], ["C", 0.3333, 0.0, 0.4765], ["C", 0.1667, 0.1667, 0.4765], ["C", 0.3333, 0.5, 0.4765], ["C", 0.5, 0.8333, 0.4765], ["C", 0.5, 0.3333, 0.4765], ["C", 0.6667, 0.6667, 0.4765], ["C", 0.8333, 0.0, 0.4765], ["C", 0.6667, 0.1667, 0.4765], ["C", 0.8333, 0.5, 0.4765], ["C", 0.0, 0.8333, 0.4765], ["C", 0.0, 0.3333, 0.4765], ["Si", 0.1667, 0.6667, 0.4351], ["Si", 0.3333, 0.0, 0.4351], ["Si", 0.1667, 0.1667, 0.4351], ["Si", 0.3333, 0.5, 0.4351], ["Si", 0.5, 0.8333, 0.4351], ["Si", 0.5, 0.3333, 0.4351], ["Si", 0.6667, 0.6667, 0.4351], ["Si", 0.8333, 0.0, 0.4351], ["Si", 0.6667, 0.1667, 0.4351], ["Si", 0.8333, 0.5, 0.4351], ["Si", 0.0, 0.8333, 0.4351], ["Si", 0.0, 0.3333, 0.4351], ["C", 1.0, 0.5, 0.4214], ["C", 0.1667, 0.8333, 0.4214], ["C", 0.0, 0.0, 0.4214], ["C", 0.1667, 0.3333, 0.4214], ["C", 0.3333, 0.6667, 0.4214], ["C", 0.3333, 0.1667, 0.4214], ["C", 0.5, 0.5, 0.4214], ["C", 0.6667, 0.8333, 0.4214], ["C", 0.5, 1.0, 0.4214], ["C", 0.6667, 0.3333, 0.4214], ["C", 0.8333, 0.6667, 0.4214], ["C", 0.8333, 0.1667, 0.4214], ["Si", 1.0, 0.5, 0.3799], ["Si", 0.1667, 0.8333, 0.3799], ["Si", 0.0, 0.0, 0.3799], ["Si", 0.1667, 0.3333, 0.3799], ["Si", 0.3333, 0.6667, 0.3799], ["Si", 0.3333, 0.1667, 0.3799], ["Si", 0.5, 0.5, 0.3799], ["Si", 0.6667, 0.8333, 0.3799], ["Si", 0.5, 1.0, 0.3799], ["Si", 0.6667, 0.3333, 0.3799], ["Si", 0.8333, 0.6667, 0.3799], ["Si", 0.8333, 0.1667, 0.3799], ["C", 0.1667, 0.6667, 0.3661], ["C", 0.3333, 0.0, 0.3661], ["C", 0.1667, 0.1667, 0.3661], ["C", 0.3333, 0.5, 0.3661], ["C", 0.5, 0.8333, 0.3661], ["C", 0.5, 0.3333, 0.3661], ["C", 0.6667, 0.6667, 0.3661], ["C", 0.8333, 0.0, 0.3661], ["C", 0.6667, 0.1667, 0.3661], ["C", 0.8333, 0.5, 0.3661], ["C", 0.0, 0.8333, 0.3661], ["C", 0.0, 0.3333, 0.3661], ["H", 0.1667, 0.6667, 0.3426], ["H", 0.3333, 0.0, 0.3426], ["H", 0.1667, 0.1667, 0.3426], ["H", 0.3333, 0.5, 0.3426], ["H", 0.5, 0.8333, 0.3426], ["H", 0.5, 0.3333, 0.3426], ["H", 0.6667, 0.6667, 0.3426], ["H", 0.8333, 0.0, 0.3426], ["H", 0.6667, 0.1667, 0.3426], ["H", 0.8333, 0.5, 0.3426], ["H", 0.0, 0.8333, 0.3426], ["H", 0.0, 0.3333, 0.3426], ["Si", 0.9971, 0.5004, 0.9998], ["Si", 0.1689, 0.8357, 0.9996], ["Si", 0.9983, 0.9988, 0.0001], ["Si", 0.1681, 0.3337, 0.0022], ["Si", 0.3289, 0.6623, 0.0009], ["Si", 0.3321, 0.1655, 0.0009], ["Si", 0.4989, 0.5009, 0.0007], ["Si", 0.6628, 0.8321, 0.9996], ["Si", 0.4999, 0.997, 0.999], ["Si", 0.6677, 0.3346, 0.0011], ["Si", 0.8357, 0.6717, 0.9967], ["Si", 0.8349, 0.1708, 0.0008], ["C", 0.1642, 0.6649, 0.0133], ["C", 0.3368, 0.0005, 0.0137], ["C", 0.1654, 0.1663, 0.0143], ["C", 0.3335, 0.4998, 0.0153], ["C", 0.4965, 0.831, 0.0132], ["C", 0.5013, 0.3352, 0.0135], ["C", 0.6672, 0.6681, 0.0125], ["C", 0.8296, 0.0002, 0.0131], ["C", 0.6651, 0.1653, 0.0135], ["C", 0.8329, 0.5028, 0.0133], ["C", 0.0006, 0.8337, 0.0134], ["C", 0.0014, 0.3355, 0.0141], ["Si", 0.1656, 0.6659, 0.0549], ["Si", 0.3343, 0.9999, 0.055], ["Si", 0.1662, 0.1662, 0.0554], ["Si", 0.3334, 0.5, 0.056], ["Si", 0.4991, 0.833, 0.055], ["Si", 0.5006, 0.334, 0.0552], ["Si", 0.6673, 0.6671, 0.0545], ["Si", 0.8323, 0.9998, 0.0549], ["Si", 0.6657, 0.1657, 0.0551], ["Si", 0.8335, 0.5014, 0.0548], ["Si", 0.9999, 0.8329, 0.0546], ["Si", 0.0003, 0.3339, 0.0554], ["C", 0.1667, 0.5, 0.0689], ["C", 0.3333, 0.8333, 0.0689], ["C", 0.1667, 1.0, 0.0689], ["C", 0.3333, 0.3333, 0.0689], ["C", 0.5, 0.6667, 0.0689], ["C", 0.5, 0.1667, 0.0689], ["C", 0.6667, 0.5, 0.0689], ["C", 0.8333, 0.8333, 0.0689], ["C", 0.6667, 1.0, 0.0689], ["C", 0.8333, 0.3333, 0.0689], ["C", 0.0, 0.6667, 0.0689], ["C", 0.0, 0.1667, 0.0689], ["Si", 0.1667, 0.5, 0.1104], ["Si", 0.3333, 0.8333, 0.1104], ["Si", 0.1667, 1.0, 0.1104], ["Si", 0.3333, 0.3333, 0.1104], ["Si", 0.5, 0.6667, 0.1104], ["Si", 0.5, 0.1667, 0.1104], ["Si", 0.6667, 0.5, 0.1104], ["Si", 0.8333, 0.8333, 0.1104], ["Si", 0.6667, 1.0, 0.1104], ["Si", 0.8333, 0.3333, 0.1104], ["Si", 0.0, 0.6667, 0.1104], ["Si", 0.0, 0.1667, 0.1104], ["C", 0.1667, 0.6667, 0.1242], ["C", 0.3333, 0.0, 0.1242], ["C", 0.1667, 0.1667, 0.1242], ["C", 0.3333, 0.5, 0.1242], ["C", 0.5, 0.8333, 0.1242], ["C", 0.5, 0.3333, 0.1242], ["C", 0.6667, 0.6667, 0.1242], ["C", 0.8333, 0.0, 0.1242], ["C", 0.6667, 0.1667, 0.1242], ["C", 0.8333, 0.5, 0.1242], ["C", 0.0, 0.8333, 0.1242], ["C", 0.0, 0.3333, 0.1242], ["Si", 0.1667, 0.6667, 0.1656], ["Si", 0.3333, 0.0, 0.1656], ["Si", 0.1667, 0.1667, 0.1656], ["Si", 0.3333, 0.5, 0.1656], ["Si", 0.5, 0.8333, 0.1656], ["Si", 0.5, 0.3333, 0.1656], ["Si", 0.6667, 0.6667, 0.1656], ["Si", 0.8333, 0.0, 0.1656], ["Si", 0.6667, 0.1667, 0.1656], ["Si", 0.8333, 0.5, 0.1656], ["Si", 0.0, 0.8333, 0.1656], ["Si", 0.0, 0.3333, 0.1656], ["C", 1.0, 0.5, 0.1792], ["C", 0.1667, 0.8333, 0.1792], ["C", 0.0, 0.0, 0.1792], ["C", 0.1667, 0.3333, 0.1792], ["C", 0.3333, 0.6667, 0.1792], ["C", 0.3333, 0.1667, 0.1792], ["C", 0.5, 0.5, 0.1792], ["C", 0.6667, 0.8333, 0.1792], ["C", 0.5, 1.0, 0.1792], ["C", 0.6667, 0.3333, 0.1792], ["C", 0.8333, 0.6667, 0.1792], ["C", 0.8333, 0.1667, 0.1792], ["Si", 1.0, 0.5, 0.2208], ["Si", 0.1667, 0.8333, 0.2208], ["Si", 0.0, 0.0, 0.2208], ["Si", 0.1667, 0.3333, 0.2208], ["Si", 0.3333, 0.6667, 0.2208], ["Si", 0.3333, 0.1667, 0.2208], ["Si", 0.5, 0.5, 0.2208], ["Si", 0.6667, 0.8333, 0.2208], ["Si", 0.5, 1.0, 0.2208], ["Si", 0.6667, 0.3333, 0.2208], ["Si", 0.8333, 0.6667, 0.2208], ["Si", 0.8333, 0.1667, 0.2208], ["C", 0.1667, 0.6667, 0.2346], ["C", 0.3333, 0.0, 0.2346], ["C", 0.1667, 0.1667, 0.2346], ["C", 0.3333, 0.5, 0.2346], ["C", 0.5, 0.8333, 0.2346], ["C", 0.5, 0.3333, 0.2346], ["C", 0.6667, 0.6667, 0.2346], ["C", 0.8333, 0.0, 0.2346], ["C", 0.6667, 0.1667, 0.2346], ["C", 0.8333, 0.5, 0.2346], ["C", 0.0, 0.8333, 0.2346], ["C", 0.0, 0.3333, 0.2346], ["H", 0.1667, 0.6667, 0.258], ["H", 0.3333, 0.0, 0.258], ["H", 0.1667, 0.1667, 0.258], ["H", 0.3333, 0.5, 0.258], ["H", 0.5, 0.8333, 0.258], ["H", 0.5, 0.3333, 0.258], ["H", 0.6667, 0.6667, 0.258], ["H", 0.8333, 0.0, 0.258], ["H", 0.6667, 0.1667, 0.258], ["H", 0.8333, 0.5, 0.258], ["H", 0.0, 0.8333, 0.258], ["H", 0.0, 0.3333, 0.258], ["Si", 0.7096, 0.0067, 0.7951], ["La", 0.4644, 0.1634, 0.798], ["O", 0.8389, 0.6874, 0.6357], ["O", 0.2621, 0.216, 0.9117], ["O", 0.4473, 0.8918, 0.8664], ["O", 0.6316, 0.1505, 0.6861], ["O", 0.3241, 0.4831, 0.9164], ["O", 0.3345, 0.6653, 0.6407], ["O", 0.988, 0.0024, 0.9653], ["O", 0.411, 0.7218, 0.7505], ["O", 0.1876, 0.6984, 0.7923], ["La", 0.1255, 0.06, 0.8633], ["O", 0.4483, 0.5476, 0.8059], ["Si", 0.5899, 0.5412, 0.8154], ["O", 0.8083, 0.3202, 0.9148], ["O", 0.8645, 0.3691, 0.8398], ["La", 0.4655, 0.1864, 0.9287], ["O", 0.7554, 0.8938, 0.8686], ["O", 0.9603, 0.9713, 0.7788], ["O", 0.1087, 0.9723, 0.6812], ["O", 0.4753, 0.5003, 0.9644], ["O", 0.9329, 0.4794, 0.7361], ["Si", 0.3639, 0.3742, 0.8968], ["O", 0.0262, 0.3895, 0.7938], ["O", 0.4112, 0.6036, 0.6958], ["O", 0.7334, 0.6162, 0.7942], ["O", 0.6849, 0.8275, 0.6357], ["La", 0.8373, 0.8931, 0.7328], ["O", 0.715, 0.4768, 0.6996], ["O", 0.4771, 0.7862, 0.9156], ["La", 0.4078, 0.7438, 0.8095], ["O", 0.5169, 0.9889, 0.961], ["O", 0.5533, 0.9938, 0.8031], ["O", 0.3247, 0.0323, 0.8408], ["O", 0.9888, 0.9356, 0.9067], ["O", 0.1595, 0.3287, 0.6365], ["O", 0.9027, 0.3687, 0.6825], ["O", 0.2051, 0.6846, 0.8963], ["Si", 0.8305, 0.3379, 0.9491], ["Si", 0.3484, 0.6915, 0.6767], ["La", 0.7199, 0.442, 0.8688], ["O", 0.1729, 0.8481, 0.6369], ["O", 0.5592, 0.1673, 0.8758], ["Si", 0.851, 0.3367, 0.6498], ["O", 0.5136, 0.0148, 0.6354], ["La", 0.0167, 0.7814, 0.7902], ["O", 0.8263, 0.1437, 0.8149], ["O", 0.8232, 0.809, 0.6839], ["O", 0.4848, 0.8569, 0.6818], ["O", 0.7335, 0.0197, 0.7607], ["La", 0.7898, 0.2242, 0.7253], ["Si", 0.3234, 0.302, 0.7388], ["O", 0.9733, 0.4821, 0.963], ["Si", 0.2283, 0.9874, 0.659], ["La", 0.021, 0.1506, 0.9289], ["O", 0.851, 0.6323, 0.8971], ["La", 0.9647, 0.6401, 0.6922], ["O", 0.3019, 0.1371, 0.6375], ["O", 0.318, 0.3463, 0.8632], ["O", 0.3089, 0.2721, 0.704], ["O", 0.1867, 0.8379, 0.965], ["Si", 0.7722, 0.8175, 0.8397], ["O", 0.1423, 0.1898, 0.8157], ["O", 0.7005, 0.3348, 0.6367], ["La", 0.0781, 0.7664, 0.922], ["O", 0.6984, 0.8626, 0.812], ["Si", 0.1202, 0.1043, 0.785], ["O", 0.9643, 0.9746, 0.6353], ["Si", 0.4049, 0.0193, 0.8693], ["O", 0.6639, 0.6416, 0.8458], ["O", 0.3424, 0.4629, 0.7436], ["O", 0.3352, 0.168, 0.9661], ["O", 0.3003, 0.9883, 0.8973], ["O", 0.6423, 0.8281, 0.963], ["La", 0.5205, 0.3487, 0.6733], ["O", 0.6214, 0.6603, 0.7354], ["O", 0.1701, 0.207, 0.7559], ["O", 0.1999, 0.6623, 0.6923], ["O", 0.8363, 0.6794, 0.9614], ["O", 0.5627, 0.3819, 0.8247], ["Si", 0.8627, 0.3128, 0.8062], ["O", 0.6827, 0.3279, 0.9643], ["La", 0.082, 0.1808, 0.6756], ["Si", 0.3303, 0.4978, 0.9517], ["O", 0.9184, 0.1247, 0.7109], ["O", 0.2189, 0.0253, 0.7858], ["O", 0.4582, 0.293, 0.7533], ["O", 0.9351, 0.7336, 0.7411], ["O", 0.8428, 0.1907, 0.6356], ["Si", 0.8231, 0.8224, 0.6499], ["O", 0.3243, 0.6368, 0.9647], ["O", 0.3631, 0.0162, 0.6793], ["O", 0.8446, 0.2026, 0.9646], ["O", 0.5319, 0.4218, 0.9032], ["O", 0.1854, 0.353, 0.9653], ["Si", 0.3654, 0.7355, 0.8858], ["O", 0.0119, 0.2098, 0.8758], ["O", 0.7252, 0.0127, 0.9207], ["O", 0.9374, 0.8539, 0.8353], ["O", 0.5108, 0.4883, 0.6373], ["La", 0.1535, 0.5463, 0.7525], ["Si", 0.5074, 0.0093, 0.6709], ["La", 0.7164, 0.4982, 0.75], ["O", 0.7395, 0.3018, 0.7838], ["La", 0.7646, 0.1173, 0.8719], ["O", 0.9797, 0.4867, 0.6345], ["Si", 0.4594, 0.6267, 0.731], ["La", 0.7498, 0.75, 0.9163], ["O", 0.36, 0.6287, 0.8602], ["Si", 0.5845, 0.9084, 0.9398], ["La", 0.1578, 0.3958, 0.8407]]}, "definitions": "The barrier for holes is the channel's valence edge less the insulator's, and that for electrons is the insulator's conduction edge less the channel's. By our own rule, the glass's valence edge passes over one filled level for every 20 anions, which in oxides usually puts it 0.2 to 0.7 eV under the highest, and with nitrogen can put it further. Its conduction edge passes over up to as many empty levels that are spread over fewer than ten atoms.", "run_times": ["r²SCAN and HSE06 on the channel's crystal (8 atoms): 8 s on 16 vCPUs (Intel Xeon).", "melt, quench and vibrations of the glass with PET-MAD, 6 runs (99 atoms): 2,179 to 2,580 s each on 4 vCPUs (AMD EPYC).", "r²SCAN relaxation of the glass in the DFT code, 6 runs (99 atoms): 121 to 336 s each on 16 vCPUs (AMD EPYC, Intel Xeon).", "levels of the glass in the DFT code, once with HSE06 and twice with dielectric-dependent PBE0, 6 runs (99 atoms): 197 to 767 s each on 16 vCPUs (AMD EPYC, Intel Xeon).", "melt and quench of the insulator on the channel with PET-MAD, 10 runs (279 atoms): 674 to 1,968 s each on 16 vCPUs (AMD EPYC, Intel Xeon).", "r²SCAN relaxation of the stack in the DFT code, 10 runs (375 atoms): 196 to 589 s each on 16 vCPUs (AMD EPYC, Intel Xeon)."]}